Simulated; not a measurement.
{"formula": "ScTaRu2", "space_group": "P4/mmm", "property": "optical response and colour of a metal", "method": {"name": "r²SCAN", "program": "dft", "known_error": "In our tests on 21 metals, its reflectance near 633 nm missed the measured one by 4 percentage points in the median, but by 19 to 28 in copper, TiN and AuAl₂, and in an earlier test by 38 in VN."}, "notes": ["The spectrum is that of independent particles, without local fields or spin–orbit coupling. The free electrons' damping isn't calculated, but taken as 0.1 eV. The transitions between bands are smeared by 0.1 eV, and their lifetimes, which would smooth peaks and dips, are left out.", "A reflectance is a flat surface's at normal incidence, and the colour is that of its mirror reflection in daylight. They and ε are means over polarisations. The film is free-standing and has that mean ε, and the sunlight is AM1.5G. The sphere is far smaller than the wavelength, and a value for a range is a mean over photon energy.", "The lowest plasmon is taken as the first energy at which ε₁ rises through zero with an ε₂ under 2, or under 5 if that zero is sharp. The strongest peak of energy loss can lie far higher. Over 8 eV ε₁ often grazes zero, so the plasmon can be many eV wide, and another zero could have counted. Its energy hasn't been tested against measurement."], "values": {"unscreened_plasma_energy_of_free_electrons_eV": 3.73, "least_unscreened_plasma_energy_over_polarisations_eV": 3.35, "polarisation_of_plasmon_and_onset": "across c", "lowest_plasmon_eV": 12.84, "interband_onset_eV": null, "reflectance_percent": {"450 nm": 51, "550 nm": 53, "633 nm": 53, "650 nm": 52}, "permittivity_at_633_nm": {"ε1": 14, "ε2": 25}, "interband_ε2": {"0.5 eV": 28, "0.75 eV": 31, "1 eV": 24, "1.25 eV": 22, "1.5 eV": 21, "2 eV": 25, "3 eV": 20, "5 eV": 16}, "colour_CIELAB": {"L*": 78, "a*": -1, "b*": 2, "C*": 2}, "sunlight_absorbed_by_an_opaque_piece_percent": 47, "daylight_through_a_10_nm_film_percent": 17, "width_of_hyperbolic_range_eV": 0.0, "absorption_of_a_small_sphere_in_water_um2_per_um3": {"400 to 700 nm": 9.0, "700 to 1350 nm": 4.3}, "mean_interband_ε2_from_800_to_2500_nm": 25}, "structure": {"cell": {"a": 3.165, "c": 6.397}, "sites": [["Sc", "1a", 0, 0, 0], ["Ta", "1b", 0, 0, 0.5], ["Ru", "2h", 0.5, 0.5, 0.2623]], "relaxed_in": "r²SCAN", "starting_structure": "a calculated one from the Open Quantum Materials Database"}, "ground_state": {"method": "r²SCAN", "program": "dft", "energy_above_hull_meV_per_atom": 0, "magnetic_order": "none"}, "notes_on_the_results": {"notes": ["The free electrons' plasma energy is 3.73 eV (3.9 across c and 3.4 along c). The plasmon is given for light polarised across c, where the crystal conducts best. That polarisation's ε₁ first rises through zero at 0.86 eV, but with an ε₂ of 29 that is too damped to count as a plasmon. The lowest zero that is sharp, or has little loss, is the plasmon at 12.84 eV.", "Up to 8 eV, the mean ε₂ of the transitions between bands has a local peak of 24 at 3.8 eV. For light polarised across c, the ε₂ of the transitions between bands is already over 1 at 0.3 eV, the lowest energy that is looked at, so no onset is given. A clear window, in which it stays under 1 just above the plasmon, is looked for only where the plasmon lies under 5 eV.", "At 633 nm, depending on the polarisation, it reflects 51% across c and 56% along c, a contrast of 5 points.", "The absorption of a small sphere of it in water has no strong, clear peak between 0.5 and 5 eV, but rises to 32 μm² per μm³ by 5 eV. The sphere's plasmon needs ε₁ near −3.5 and a small ε₂.", "From 4.04 eV to 4.56 eV, ε₁ is negative for one polarisation and positive for another, and that is the widest of several such stretches. But to count as hyperbolic it has to be larger in size than ε₂ in both, and no such range is 0.05 eV wide. Within that stretch it comes nearest at 4.28 eV, where ε is −2.8 + 19i across c and 1.6 + 18i along c."]}, "run_times": {"this_property": ["r²SCAN single point with independent-particle optics (4 atoms, 968 k-points, 40 empty bands, k·p interpolation between the k-points): 5.2 min on 4 vCPUs (AMD EPYC)."]}}